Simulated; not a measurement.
{"property": "core-level binding energies and their shifts (XPS)", "surface": "bare NiAl(110)", "species": "ZrCl4 (zirconium tetrachloride), adsorbed whole. Its Zr is bonded to 1 Ni of the surface; 4 of its Cl are each bonded to 1 Al of the surface.", "structure_from": "r²SCAN+rVV10 in our DFT code relaxed it, after a search with a learned potential. It's the lowest structure found in which the adsorbate stays whole, and its reactions, which may lead lower, weren't searched for. In that functional it lies at -1.73 eV from the clean slab and the free adsorbate.", "series": ["Core levels after adsorption of the compounds MCl4 on bare NiAl(110), changing the central atom M", "Core levels after adsorption of ZrCl4 on bare silicides and aluminides, changing the compound"], "slab": "The slab was cut from the bulk crystal, with 4 atomic layers. The lowest 2 are held at the bulk's places. Here its cell has 32 Ni, 32 Al, Zr and 4 Cl in all, on 0.92 nm², which makes 1.08 of the added species per nm².", "definition": "A binding energy is the energy that takes one electron out of that atom's core shell, with the other electrons relaxed and the nuclei held, as in the main line of an X-ray photoelectron spectrum (XPS). It counts from the Fermi level. For a shift from a gas, the clean face's work function is added. A shift is this line less the other, so that a positive one is a higher binding energy. Its initial-state part is the change in the depth of the shell's Kohn–Sham level without a hole, and its final-state part is the rest, which is negative where the hole is better screened. Satellites, multiplets and vibrations are left out.", "method": "Plane-wave PAW DFT in VASP 6.6.1, in r²SCAN, RPBE and PBEsol, all on that one structure, with a cutoff of 450 eV, real-space projectors, Gaussian smearing of 0.15 eV, a Γ-centred 3×3 mesh, and the Coulomb kernel cut off across the vacuum. The PAW files are Ni, Al_GW, Zr_sv and Cl_GW. Each energy is the difference of two self-consistent total energies, with and without the hole (ΔSCF). The hole is spherical and has no spin, and the rest of the core is frozen. The runs have no spin. The electron goes to the Fermi level. Our own classical correction, for a charge and its mirror image with the calculated dipole, takes out the repulsion of the hole's periodic images. Charges are Bader's, from critic2, and count the hole's own. They're only a rough guide to a shift, since a hole makes its atom's basin swell, and the border between two atoms of one element moves easily. So a species' gain of Bader electrons overstates what the hole draws from the slab, most of all where its atom is bonded to the surface. A bond here is a distance within about 0.4 Å of the sum of two covalent radii.", "scale": "The calculation gives only differences, so each functional is made to match one measured line of each element, which no shift depends on: Zr 3d5/2 at 178.8 eV from the Fermi level in zirconium (as given by the X-Ray Data Booklet); Cl 2p3/2 at 207.39 eV in HCl gas (as given by Beach, 1985); Ni 2p3/2 at 852.8 eV from the Fermi level in NiAl (as given by Hsu et al., 1988); Al 2p3/2 at 72.7 eV from the Fermi level in aluminium (as given by Preobrajenski et al., 2021).", "known_errors": "Our lab check was on faces of metals, clean and with atoms or small molecules. r²SCAN missed 19 measured shifts of the substrate's own top atoms by 0.07 eV on average, or 20% of their mean size (RPBE by 0.06 eV and PBEsol by 0.06 eV), and by 0.1 at most, and had the right sign in 15 of the 15 of 0.2 eV or more. It missed 34 binding energies by 0.20 eV on average, or 0.05% (RPBE by 0.26 eV and PBEsol by 0.27 eV), and by 0.7 at most. In a change of those from one species or surface to another it missed by 0.29 eV, or 23% of the changes' mean size. That met our own marks. It had no case like this one, with such a species on this sort of substrate, so these values' errors may be larger. A transition metal's own line in a compound is less sure: r²SCAN missed 6 measured shifts of Ti, Cr, Fe and Co between gases by 0.45 eV on average, or 18% (HSE06 by 0.30 eV). The scale of Zr and Al is set in a metallic crystal, and carries over to other materials less well. On such scales r²SCAN's binding energies of gases were off from measurements by -0.1 to +0.1 eV for Sn, -1.2 to -0.3 eV for Ti, -1.1 to -0.3 eV for Cr, +0.3 to +0.4 eV for Fe and +0.2 to +0.9 eV for Co (at most 0.3%), and no other element was tested. A distance between such a line and another element's has that error too, and shifts between like compounds should be surer. On the molecules by which we chose the PAW files, r²SCAN's shifts differed on average from those of all-electron PySCF, whose whole core relaxes, by 0.05 eV for Zr (2%; 4 molecules; 0.05 eV in the final-state part alone), 0.09 eV for Cl (3%; 7 molecules; 0.03 eV in the final-state part alone), 0.08 eV for Ni (8%; 3 molecules; 0.23 eV in the final-state part alone) and 0.15 eV for Al (6%; 6 molecules; 0.09 eV in the final-state part alone). In tests on Al, Cu or Ru, a line moved by 0.02 eV on average and 0.07 at most with the holes twice as far apart, at the same coverage (6 holes, in PBEsol); by 0.01 eV on average and 0.02 at most with a finer k-mesh (6 holes, in PBEsol); by 0.04 eV on average and 0.14 at most with a cutoff of 600 eV and exact projectors (6 holes, in r²SCAN). At the top of a tall species the holes' distance moved one by 0.11 eV. No thicker slab of a metal was tested. No shift of a surface species from a free molecule was checked against measurements, and such a one also has the error of the face's vacuum level. The lines are for this coverage, and include the field of the species in the other cells. In three PBEsol tests outside metals, a quarter of the coverage moved a line by 0.14 to 0.37 eV, or 14 to 27% of the species' change to the vacuum level. A line also depends on its structure: bonds 0.02 Å shorter moved one molecule's Hf 4f by 0.22 eV.", "substrate": {"about": "Its own lines are of a hole in a supercell of 128 atoms of the bulk crystal, at the slab's calculated lattice. The scales' crystals have lattices of their own, so even a pure metal's line can differ a little from the one that sets its scale.", "binding_energy_eV": {"Ni 2p3/2": {"r²SCAN": 852.87, "RPBE": 852.87, "PBEsol": 852.87}, "Al 2p3/2": {"r²SCAN": 72.42, "RPBE": 72.48, "PBEsol": 72.46}}, "clean_face's_work_function_eV": {"r²SCAN": 4.83, "RPBE": 4.62, "PBEsol": 4.81}, "work_function_with_the_species_in_r²SCAN_eV": 4.84}, "lines": [{"line": "Zr 3d5/2", "atom": "Zr1", "which_is": "Zr in ZrCl4, bonded to 4 Cl, and to Ni of the surface", "atoms_like_it_with_itself": 1, "bond_lengths_ang": {"Cl": [2.49, 2.49, 2.49, 2.49], "surface Ni": [2.38]}, "height_over_the_clean_face's_outermost_heavy_atom_ang": 2.2, "binding_energy_eV": {"r²SCAN": 180.64, "RPBE": 180.47, "PBEsol": 180.41}, "shifts": [{"from": "free ZrCl4's Zr bonded to 4 Cl", "eV": {"r²SCAN": -3.89, "RPBE": -3.91, "PBEsol": -3.74}, "initial-state_part_in_r²SCAN_eV": -0.67, "final-state_part_in_r²SCAN_eV": -3.22}], "in_r²SCAN": {"bader_charge_without_and_with_the_hole_e": [2.01, 1.64], "species'_gain_of_bader_electrons_with_the_hole": 1.2, "correction_for_the_hole's_images_already_included_eV": 0.0}}, {"line": "Cl 2p3/2", "atom": "Cl2", "which_is": "Cl in ZrCl4, bonded to Zr, and to Al of the surface", "atoms_like_it_with_itself": 4, "bond_lengths_ang": {"Zr": [2.49], "surface Al": [2.54]}, "height_over_the_clean_face's_outermost_heavy_atom_ang": 2.6, "binding_energy_eV": {"r²SCAN": 198.75, "RPBE": 198.75, "PBEsol": 198.79}, "shifts": [{"from": "free ZrCl4's Cl bonded to Zr", "eV": {"r²SCAN": -2.43, "RPBE": -2.53, "PBEsol": -2.41}, "initial-state_part_in_r²SCAN_eV": -0.08, "final-state_part_in_r²SCAN_eV": -2.35}], "in_r²SCAN": {"bader_charge_without_and_with_the_hole_e": [-0.73, -0.07], "species'_gain_of_bader_electrons_with_the_hole": 0.54, "correction_for_the_hole's_images_already_included_eV": -0.03}}, {"line": "Ni 2p3/2", "atom": "Ni3", "which_is": "surface Ni bonded to 6 Al and 4 Ni, and to Zr of the species", "atoms_like_it_with_itself": 1, "bond_lengths_ang": {"Al": [2.42, 2.42, 2.52, 2.52, 2.52, 2.52], "Ni": [2.77, 2.77, 2.87, 2.87], "species Zr": [2.38]}, "height_over_the_clean_face's_outermost_heavy_atom_ang": -0.2, "binding_energy_eV": {"r²SCAN": 853.53, "RPBE": 853.45, "PBEsol": 853.43}, "shifts": [{"from": "the substrate's own line", "eV": {"r²SCAN": 0.66, "RPBE": 0.58, "PBEsol": 0.56}, "initial-state_part_in_r²SCAN_eV": 0.69, "final-state_part_in_r²SCAN_eV": -0.03}], "in_r²SCAN": {"bader_charge_without_and_with_the_hole_e": [-2.15, -1.48], "correction_for_the_hole's_images_already_included_eV": 0.0}}, {"line": "Al 2p3/2", "atom": "Al4", "which_is": "surface Al bonded to 6 Ni and 3 Al, and to Cl of the species", "atoms_like_it_with_itself": 4, "bond_lengths_ang": {"Ni": [2.47, 2.48, 2.52, 2.52, 2.61, 2.63], "Al": [2.87, 2.89, 3.0], "species Cl": [2.54]}, "height_over_the_clean_face's_outermost_heavy_atom_ang": 0.1, "binding_energy_eV": {"r²SCAN": 72.78, "RPBE": 72.82, "PBEsol": 72.82}, "shifts": [{"from": "the substrate's own line", "eV": {"r²SCAN": 0.36, "RPBE": 0.35, "PBEsol": 0.36}, "initial-state_part_in_r²SCAN_eV": 0.51, "final-state_part_in_r²SCAN_eV": -0.15}], "in_r²SCAN": {"bader_charge_without_and_with_the_hole_e": [1.69, 0.16], "correction_for_the_hole's_images_already_included_eV": 0.0}}], "agreement_of_the_functionals": {"shifts_whose_sign_they_agree_on": 4, "shifts_whose_sign_they_disagree_on": 0, "their_mean_span": "0.10 eV, or 5% of the shifts' mean size"}, "clean_face's_top_atoms'_binding_energies_in_r²SCAN_eV": ["Al bonded to 6 Ni and 4 Al, 0.0 Å deep: 72.25", "Ni bonded to 6 Al and 4 Ni, 0.2 Å deep: 852.50", "Al bonded to 8 Ni and 6 Al, 2.1 Å deep: 72.27", "Ni bonded to 8 Al and 6 Ni, 2.1 Å deep: 852.83"], "structure": {"about": "In Å, with z along the outward normal. The atoms with lines are numbered, and the rest of the species and the slab's nearest atoms follow.", "cell_ang": [[11.43, 0.0, 0.0], [-5.715, 8.082, 0.0], [0.0, 0.0, 19.0]], "atoms": ["Zr1 0.00 0.00 0.00", "Cl2 1.67 1.79 0.44", "Ni3 0.00 0.00 -2.38", "Al4 -1.44 2.05 -2.09", "Cl 1.70 -1.76 0.43", "Cl -1.70 1.76 0.43", "Cl -1.67 -1.79 0.44", "Al -1.44 0.00 -4.32", "Al 1.43 0.00 -4.32", "Ni -2.86 4.04 -2.43", "Ni 0.00 4.04 -2.43", "Ni -2.87 0.00 -2.44", "Al -1.45 -2.04 -2.08", "Al 1.44 -2.05 -2.09", "Al 1.44 2.04 -2.08", "Ni -2.84 2.02 -4.29", "Ni 0.00 2.01 -4.28", "Ni 0.00 -2.01 -4.28", "Ni 2.87 0.00 -2.44", "Al -4.31 2.03 -2.22", "Al -1.43 4.04 -4.32"]}, "run_times": ["the ground state of a slab in VASP, in PBEsol and then RPBE and then r²SCAN (69 atoms): 743 s on 16 vCPUs (Intel Xeon).", "a core hole of a slab in VASP, in PBEsol and then RPBE and then r²SCAN, 4 runs (69 atoms): 626 to 974 s each on 16 vCPUs (AMD EPYC, Intel Xeon)."]}